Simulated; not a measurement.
{"material": "amorphous B₂O₃ on Ga₂AsP", "family": "amorphous insulators on silicon, germanium and other cubic channels", "design": {"channel": "Ga2AsP", "host": "B", "guest": null, "share": 0.3, "nitrogen": 0}, "what": "one periodic stack of amorphous B₂O₃ and Ga₂AsP(001), with two interfaces", "formula": "Ga48As20B64O108P20", "method": "A stack is periodic, with two abrupt interfaces on Ga₂AsP(001), and has no native oxide, interlayer, hydrogen or fixed charge. Both of the channel's faces end in Ga. The insulator has just enough extra anions to take the electrons of the faces' cut bonds. The channel is an unstrained, ordered cell of eight atoms, and not a random alloy. The insulator was melted and quenched between the faces by the learned potential PET-MAD, with every mass set to 25 u, under restraints that keep the channel whole, its back bonds free of anions, the anions apart and the film unpolarised. Then r²SCAN relaxed it for up to about eight steps at one k-point, with the channel's inner planes held, and lined up the two sides by the potentials at their atoms. The insulator's edges are medians over 6 cells of the glass alone, which PET-MAD quenched and r²SCAN relaxed. They are from PBE0 with 1/ε∞ of exact exchange, in one snapshot of PET-MAD's zero-point and 300 K vibrations. The channel's edges are HSE06's at r²SCAN's lattice, with the valence edge raised as spin–orbit coupling raises r²SCAN's. The code is our DFT code, but for the channel's lattice and spin–orbit shift and the glass's ε∞, which are VASP's.", "check_against_measurements": {"summary": "This method failed its check, against internal photoemission from one group on 12 channels and photoemission from seven groups on silicon. Between channels, a change in the insulator's conduction edge over the channel's valence edge was 0.68 eV off (root mean square), where 0.5 was allowed and predicting no change gives 0.70. A change of insulator was 0.69 eV off for electrons, against 0.64, and 0.87 for holes, against 0.92. Without silica, both were about twice as far off as predicting no change. Against internal photoemission, the conduction edges of insulators other than silica lay 0.5 eV too low on silicon, on average, and 0.5 eV too high on germanium. Barriers for holes were 0.7 eV too high on average, and Al₂O₃'s and HfO₂'s on silicon 0.9 to 2.3 eV too high. Nine of the alloy channels weren't compared, SiGe among them. The channel's gap, which the barrier for electrons subtracts, is unchecked, as are the density, the permittivity and the bonds.", "properties": {}}, "caveats": ["The potential feels no long-range field, and it sets where the ions near the interface end up, and so the interface's dipole. Melting eight pairs again in r²SCAN moved their mean barriers by up to 0.7 eV, and the standard errors leave that out.", "A stack has a gap if r²SCAN gives it over 0.3 eV at its one k-point. The others are averaged in, and the mean is unsound if they are the majority.", "By our own rule, a cell is partly crystallised if its cations' strongest Bragg peak is over half a perfect crystal's. Glassy ones have 0.15 to 0.4 of it, and some lie between.", "The hybrid's gaps of these glasses can miss those of real films by about 2 eV either way. Silica's is 9.9 eV against a measured 8.9 (Afanas'ev and Stesmans, 2000)."], "this_stack": {"electron_barrier_ev": 4.776, "hole_barrier_ev": 3.793, "r2scan_gap_at_one_k_point_ev": 1.893}, "mean_of_all_stacks": {"electron_barrier_ev": 4.107, "hole_barrier_ev": 4.462, "percent_with_a_gap": 100.0}, "partly_crystallised": false, "strongest_bragg_peak_of_the_cations": 0.212, "mean_atom_of_the_channel_faces": {"bonds_to_insulator_anions": 2.125, "bonds_to_insulator_cations": 0.125, "bonds_along_the_face": 0.0, "share_with_under_four_bonds": 0.062}, "largest_force_left_ev_angstrom": 0.132, "quench_ps": 13.8, "structure_from_learned_potential": {"lattice_angstrom": [[11.115, 0.0, 0.0], [0.0, 11.115, 0.0], [0.0, 0.0, 36.471]], "sites_fractional": [["Ga", 0.0043, 0.9903, 0.3819], ["Ga", 0.2402, 0.2559, 0.3766], ["Ga", 0.0169, 0.4976, 0.3752], ["Ga", 0.2466, 0.7419, 0.3819], ["Ga", 0.4989, 0.9877, 0.3793], ["Ga", 0.7938, 0.2735, 0.3824], ["Ga", 0.525, 0.5165, 0.3824], ["Ga", 0.7555, 0.7596, 0.3744], ["P", 0.1301, 0.3775, 0.3367], ["As", 0.3809, 0.1298, 0.3439], ["P", 0.1303, 0.8734, 0.3444], ["As", 0.3821, 0.625, 0.3436], ["P", 0.6407, 0.3785, 0.3474], ["As", 0.8875, 0.1273, 0.3423], ["P", 0.6298, 0.8832, 0.3401], ["As", 0.8826, 0.6257, 0.3418], ["Ga", 0.0071, 0.2501, 0.3025], ["Ga", 0.2493, 0.0038, 0.3056], ["Ga", 0.0099, 0.7552, 0.3043], ["Ga", 0.2537, 0.5071, 0.3034], ["Ga", 0.5113, 0.2544, 0.3063], ["Ga", 0.7515, 0.0085, 0.304], ["Ga", 0.5053, 0.752, 0.3045], ["Ga", 0.7473, 0.5009, 0.3048], ["P", 0.125, 0.125, 0.2667], ["As", 0.375, 0.375, 0.2667], ["P", 0.125, 0.625, 0.2667], ["As", 0.375, 0.875, 0.2667], ["P", 0.625, 0.125, 0.2667], ["As", 0.875, 0.375, 0.2667], ["P", 0.625, 0.625, 0.2667], ["As", 0.875, 0.875, 0.2667], ["Ga", 0.0044, 0.0, 0.2286], ["Ga", 0.2456, 0.25, 0.2286], ["Ga", 0.0044, 0.5, 0.2286], ["Ga", 0.2456, 0.75, 0.2286], ["Ga", 0.5044, 0.0, 0.2286], ["Ga", 0.7456, 0.25, 0.2286], ["Ga", 0.5044, 0.5, 0.2286], ["Ga", 0.7456, 0.75, 0.2286], ["P", 0.125, 0.375, 0.1905], ["As", 0.375, 0.125, 0.1905], ["P", 0.125, 0.875, 0.1905], ["As", 0.375, 0.625, 0.1905], ["P", 0.625, 0.375, 0.1905], ["As", 0.875, 0.125, 0.1905], ["P", 0.625, 0.875, 0.1905], ["As", 0.875, 0.625, 0.1905], ["Ga", 0.0044, 0.25, 0.1524], ["Ga", 0.2456, 0.0, 0.1524], ["Ga", 0.0044, 0.75, 0.1524], ["Ga", 0.2456, 0.5, 0.1524], ["Ga", 0.5044, 0.25, 0.1524], ["Ga", 0.7456, 0.0, 0.1524], ["Ga", 0.5044, 0.75, 0.1524], ["Ga", 0.7456, 0.5, 0.1524], ["P", 0.125, 0.125, 0.1143], ["As", 0.375, 0.375, 0.1143], ["P", 0.125, 0.625, 0.1143], ["As", 0.375, 0.875, 0.1143], ["P", 0.625, 0.125, 0.1143], ["As", 0.875, 0.375, 0.1143], ["P", 0.625, 0.625, 0.1143], ["As", 0.875, 0.875, 0.1143], ["Ga", 0.0069, 0.0, 0.0738], ["Ga", 0.2446, 0.2475, 0.0751], ["Ga", 0.9992, 0.5065, 0.0771], ["Ga", 0.2461, 0.7567, 0.0738], ["Ga", 0.5058, 0.9961, 0.0751], ["Ga", 0.7481, 0.2458, 0.0777], ["Ga", 0.5002, 0.5031, 0.077], ["Ga", 0.7422, 0.7568, 0.0759], ["P", 0.1087, 0.371, 0.0379], ["As", 0.3723, 0.1227, 0.0359], ["P", 0.1275, 0.8777, 0.0333], ["As", 0.3805, 0.6258, 0.0343], ["P", 0.6233, 0.3736, 0.0427], ["As", 0.8678, 0.1238, 0.0362], ["P", 0.6088, 0.8594, 0.0386], ["As", 0.8884, 0.6444, 0.0386], ["Ga", 0.9556, 0.2826, 0.9993], ["Ga", 0.2417, 0.0077, 0.9935], ["Ga", 0.0284, 0.7416, 0.9906], ["Ga", 0.2072, 0.5282, 0.0099], ["Ga", 0.52, 0.2393, 0.0037], ["Ga", 0.7268, 0.9857, 0.0044], ["Ga", 0.5003, 0.6961, 0.9809], ["Ga", 0.7512, 0.5069, 0.0135], ["O", 0.4531, 0.0092, 0.8291], ["O", 0.1591, 0.0998, 0.8073], ["B", 0.0364, 0.9944, 0.4759], ["B", 0.644, 0.3328, 0.7772], ["O", 0.4948, 0.9075, 0.5491], ["B", 0.5995, 0.4931, 0.5876], ["O", 0.6731, 0.5816, 0.5988], ["B", 0.6179, 0.5492, 0.95], ["O", 0.2908, 0.9488, 0.9503], ["O", 0.9389, 0.391, 0.5784], ["O", 0.8791, 0.5584, 0.6132], ["O", 0.0287, 0.2518, 0.4464], ["B", 0.3878, 0.5009, 0.6018], ["B", 0.5032, 0.9386, 0.802], ["O", 0.8126, 0.1649, 0.6502], ["O", 0.9116, 0.9004, 0.7172], ["O", 0.3273, 0.7753, 0.5486], ["O", 0.2907, 0.3647, 0.8796], ["B", 0.7582, 0.5143, 0.7881], ["B", 0.9959, 0.3548, 0.92], ["O", 0.3691, 0.143, 0.6635], ["B", 0.1311, 0.2044, 0.9502], ["B", 0.4438, 0.7929, 0.876], ["B", 0.7968, 0.8996, 0.4287], ["O", 0.1966, 0.4544, 0.7161], ["O", 0.6341, 0.6392, 0.3983], ["O", 0.9394, 0.422, 0.4707], ["B", 0.6161, 0.1683, 0.9511], ["O", 0.9466, 0.7326, 0.8214], ["O", 0.0585, 0.5872, 0.4552], ["O", 0.6916, 0.1598, 0.4806], ["B", 0.7421, 0.1113, 0.4504], ["O", 0.8295, 0.6778, 0.5633], ["B", 0.6366, 0.2083, 0.7191], ["O", 0.7513, 0.0318, 0.869], ["B", 0.8022, 0.4229, 0.9423], ["O", 0.8245, 0.0897, 0.5899], ["B", 0.9551, 0.621, 0.8061], ["O", 0.5071, 0.5848, 0.941], ["B", 0.0926, 0.4476, 0.6942], ["B", 0.0983, 0.6326, 0.5319], ["O", 0.5998, 0.2516, 0.7527], ["O", 0.9208, 0.3847, 0.4052], ["B", 0.8661, 0.8004, 0.8408], ["O", 0.2647, 0.5611, 0.8532], ["O", 0.0627, 0.586, 0.7919], ["O", 0.7725, 0.9885, 0.4517], ["O", 0.1969, 0.6023, 0.552], ["O", 0.1671, 0.1781, 0.6822], ["O", 0.7566, 0.2005, 0.7123], ["B", 0.0838, 0.1323, 0.8329], ["O", 0.8839, 0.3985, 0.9155], ["B", 0.6425, 0.697, 0.432], ["O", 0.5607, 0.2661, 0.5194], ["B", 0.7917, 0.6074, 0.5906], ["O", 0.2548, 0.9792, 0.7627], ["O", 0.2681, 0.3405, 0.4175], ["O", 0.9598, 0.1705, 0.6978], ["O", 0.5019, 0.7169, 0.5183], ["O", 0.1054, 0.071, 0.5672], ["O", 0.3788, 0.6112, 0.5849], ["O", 0.3933, 0.7325, 0.8472], ["B", 0.6146, 0.9309, 0.5564], ["O", 0.7042, 0.2488, 0.5688], ["O", 0.5653, 0.8159, 0.8737], ["O", 0.3735, 0.9538, 0.4544], ["O", 0.138, 0.5971, 0.3966], ["B", 0.1547, 0.018, 0.7783], ["B", 0.7215, 0.1277, 0.5725], ["B", 0.1491, 0.5702, 0.7217], ["B", 0.1984, 0.3314, 0.9007], ["O", 0.9119, 0.8987, 0.8583], ["O", 0.6171, 0.4343, 0.5546], ["O", 0.6674, 0.6009, 0.7894], ["O", 0.0879, 0.3875, 0.8985], ["B", 0.842, 0.1787, 0.6865], ["B", 0.1068, 0.1057, 0.6035], ["O", 0.2896, 0.4353, 0.6116], ["O", 0.1195, 0.6104, 0.9785], ["O", 0.3798, 0.0962, 0.7263], ["B", 0.8978, 0.8921, 0.9474], ["O", 0.2443, 0.7959, 0.4299], ["O", 0.265, 0.5294, 0.4458], ["O", 0.8234, 0.8944, 0.9768], ["O", 0.5805, 0.6717, 0.4614], ["B", 0.9783, 0.9385, 0.741], ["B", 0.0282, 0.3223, 0.5642], ["O", 0.6589, 0.6049, 0.9826], ["O", 0.7382, 0.4085, 0.7697], ["O", 0.5424, 0.0482, 0.4238], ["O", 0.7277, 0.7916, 0.4272], ["B", 0.9667, 0.4836, 0.6026], ["O", 0.4832, 0.1065, 0.4838], ["B", 0.4803, 0.3308, 0.8255], ["B", 0.3315, 0.4396, 0.4278], ["B", 0.3239, 0.4552, 0.8561], ["B", 0.2484, 0.1432, 0.6562], ["B", 0.4341, 0.1398, 0.6953], ["O", 0.4221, 0.4344, 0.8345], ["O", 0.2143, 0.1062, 0.6215], ["B", 0.3806, 0.8745, 0.9394], ["O", 0.0679, 0.7461, 0.5249], ["O", 0.374, 0.8326, 0.9038], ["O", 0.9889, 0.8108, 0.9473], ["B", 0.2972, 0.6671, 0.8357], ["O", 0.5638, 0.1342, 0.8705], ["O", 0.6963, 0.8455, 0.5616], ["O", 0.5522, 0.1737, 0.694], ["B", 0.4449, 0.8009, 0.5396], ["O", 0.1169, 0.1514, 0.3934], ["B", 0.4839, 0.1191, 0.8426], ["B", 0.6354, 0.8177, 0.8427], ["O", 0.0122, 0.8779, 0.4783], ["O", 0.4718, 0.8424, 0.9627], ["B", 0.6664, 0.0974, 0.8873], ["B", 0.0102, 0.5156, 0.4826], ["O", 0.0043, 0.1382, 0.6224], ["O", 0.0417, 0.9803, 0.7686], ["O", 0.8322, 0.3984, 0.979], ["O", 0.5366, 0.2607, 0.9536], ["B", 0.1736, 0.4268, 0.6001], ["O", 0.6962, 0.4732, 0.932], ["O", 0.0023, 0.2349, 0.5389], ["B", 0.37, 0.012, 0.7525], ["B", 0.4684, 0.0356, 0.4537], ["O", 0.0196, 0.1689, 0.8577], ["B", 0.961, 0.3523, 0.441], ["O", 0.0322, 0.5355, 0.518], ["B", 0.0666, 0.1554, 0.4274], ["B", 0.1625, 0.651, 0.7817], ["O", 0.78, 0.1811, 0.4223], ["O", 0.6387, 0.0529, 0.5577], ["O", 0.6324, 0.1116, 0.9852], ["O", 0.4287, 0.2196, 0.829], ["O", 0.8742, 0.8454, 0.5253], ["B", 0.8802, 0.1311, 0.6205], ["O", 0.8642, 0.5388, 0.8036], ["O", 0.0402, 0.0388, 0.4386], ["O", 0.8739, 0.8933, 0.399], ["B", 0.3382, 0.8737, 0.4281], ["O", 0.1346, 0.128, 0.9779], ["O", 0.4669, 0.9522, 0.7665], ["O", 0.1456, 0.3365, 0.5753], ["B", 0.579, 0.1749, 0.4955], ["O", 0.748, 0.7699, 0.8443], ["O", 0.0193, 0.273, 0.9493], ["O", 0.1868, 0.6567, 0.745], ["O", 0.718, 0.7184, 0.5079], ["O", 0.5927, 0.3451, 0.8111], ["B", 0.1581, 0.5735, 0.4343], ["O", 0.3945, 0.8683, 0.3937], ["O", 0.0424, 0.3525, 0.6774], ["O", 0.4544, 0.5944, 0.765], ["B", 0.7773, 0.7713, 0.5412], ["B", 0.5558, 0.5973, 0.7772], ["O", 0.6854, 0.1315, 0.9227], ["O", 0.2364, 0.7078, 0.8059], ["B", 0.6044, 0.7054, 0.4986], ["B", 0.0569, 0.2309, 0.6846], ["O", 0.8783, 0.9713, 0.9187], ["O", 0.4502, 0.4544, 0.4213], ["O", 0.0606, 0.0722, 0.5029], ["B", 0.6265, 0.3144, 0.5477], ["O", 0.5003, 0.4591, 0.6081], ["B", 0.9801, 0.82, 0.5114], ["O", 0.084, 0.497, 0.6143], ["O", 0.5947, 0.8605, 0.8095], ["B", 0.8491, 0.9688, 0.8828], ["B", 0.0552, 0.1242, 0.5373], ["O", 0.2147, 0.2367, 0.925], ["B", 0.2987, 0.665, 0.562], ["O", 0.0496, 0.5655, 0.6982]]}, "structure_after_r2scan": {"lattice_angstrom": [[11.115, 0.0, 0.0], [0.0, 11.115, 0.0], [0.0, 0.0, 36.471]], "sites_fractional": [["Ga", 0.9867, 0.9757, 0.3837], ["Ga", 0.2338, 0.2518, 0.3796], ["Ga", 0.0083, 0.4935, 0.3754], ["Ga", 0.2359, 0.7377, 0.3832], ["Ga", 0.4842, 0.9813, 0.3805], ["Ga", 0.7789, 0.2691, 0.3806], ["Ga", 0.5238, 0.5095, 0.3805], ["Ga", 0.7459, 0.7533, 0.3758], ["P", 0.1267, 0.3736, 0.3381], ["As", 0.3744, 0.1289, 0.3448], ["P", 0.1215, 0.8696, 0.345], ["As", 0.3743, 0.6216, 0.3448], ["P", 0.6372, 0.3767, 0.344], ["As", 0.8814, 0.1206, 0.3438], ["P", 0.6213, 0.8789, 0.3415], ["As", 0.877, 0.6247, 0.3423], ["Ga", 0.0033, 0.2455, 0.3036], ["Ga", 0.2446, 0.0016, 0.3064], ["Ga", 0.0058, 0.7515, 0.3044], ["Ga", 0.2495, 0.5028, 0.3039], ["Ga", 0.5069, 0.2509, 0.3061], ["Ga", 0.7463, 0.0034, 0.3048], ["Ga", 0.5001, 0.7479, 0.3051], ["Ga", 0.7467, 0.5005, 0.3039], ["P", 0.125, 0.125, 0.2667], ["As", 0.375, 0.375, 0.2667], ["P", 0.125, 0.625, 0.2667], ["As", 0.375, 0.875, 0.2667], ["P", 0.625, 0.125, 0.2667], ["As", 0.875, 0.375, 0.2667], ["P", 0.625, 0.625, 0.2667], ["As", 0.875, 0.875, 0.2667], ["Ga", 0.0044, 0.0, 0.2286], ["Ga", 0.2456, 0.25, 0.2286], ["Ga", 0.0044, 0.5, 0.2286], ["Ga", 0.2456, 0.75, 0.2286], ["Ga", 0.5044, 0.0, 0.2286], ["Ga", 0.7456, 0.25, 0.2286], ["Ga", 0.5044, 0.5, 0.2286], ["Ga", 0.7456, 0.75, 0.2286], ["P", 0.125, 0.375, 0.1905], ["As", 0.375, 0.125, 0.1905], ["P", 0.125, 0.875, 0.1905], ["As", 0.375, 0.625, 0.1905], ["P", 0.625, 0.375, 0.1905], ["As", 0.875, 0.125, 0.1905], ["P", 0.625, 0.875, 0.1905], ["As", 0.875, 0.625, 0.1905], ["Ga", 0.0044, 0.25, 0.1524], ["Ga", 0.2456, 0.0, 0.1524], ["Ga", 0.0044, 0.75, 0.1524], ["Ga", 0.2456, 0.5, 0.1524], ["Ga", 0.5044, 0.25, 0.1524], ["Ga", 0.7456, 0.0, 0.1524], ["Ga", 0.5044, 0.75, 0.1524], ["Ga", 0.7456, 0.5, 0.1524], ["P", 0.125, 0.125, 0.1143], ["As", 0.375, 0.375, 0.1143], ["P", 0.125, 0.625, 0.1143], ["As", 0.375, 0.875, 0.1143], ["P", 0.625, 0.125, 0.1143], ["As", 0.875, 0.375, 0.1143], ["P", 0.625, 0.625, 0.1143], ["As", 0.875, 0.875, 0.1143], ["Ga", 0.0069, 0.9996, 0.0741], ["Ga", 0.2453, 0.2462, 0.0753], ["Ga", 0.001, 0.5055, 0.0772], ["Ga", 0.2459, 0.7545, 0.074], ["Ga", 0.5066, 0.9947, 0.0751], ["Ga", 0.7465, 0.2471, 0.0779], ["Ga", 0.5012, 0.5019, 0.0773], ["Ga", 0.7427, 0.7551, 0.0758], ["P", 0.1104, 0.3691, 0.0382], ["As", 0.3738, 0.1211, 0.0361], ["P", 0.1248, 0.8744, 0.034], ["As", 0.3812, 0.6238, 0.0355], ["P", 0.6225, 0.373, 0.0419], ["As", 0.8673, 0.1245, 0.0377], ["P", 0.6091, 0.8572, 0.0378], ["As", 0.8898, 0.6428, 0.0389], ["Ga", 0.9557, 0.2812, 0.001], ["Ga", 0.2394, 0.0058, 0.9958], ["Ga", 0.0259, 0.7383, 0.9906], ["Ga", 0.2103, 0.5257, 0.0106], ["Ga", 0.5216, 0.2359, 0.0034], ["Ga", 0.7308, 0.987, 0.0055], ["Ga", 0.4999, 0.6932, 0.9823], ["Ga", 0.7526, 0.5065, 0.0135], ["O", 0.4813, 0.9949, 0.833], ["O", 0.1572, 0.0428, 0.8327], ["B", 0.9925, 0.9888, 0.4735], ["B", 0.6017, 0.3225, 0.7607], ["O", 0.4376, 0.9067, 0.549], ["B", 0.5458, 0.4908, 0.5897], ["O", 0.6128, 0.5867, 0.5995], ["B", 0.6165, 0.5438, 0.9512], ["O", 0.2783, 0.9482, 0.9515], ["O", 0.8945, 0.3857, 0.5726], ["O", 0.8136, 0.5345, 0.6117], ["O", 0.006, 0.246, 0.4456], ["B", 0.3308, 0.5024, 0.599], ["B", 0.5019, 0.918, 0.8044], ["O", 0.7764, 0.122, 0.647], ["O", 0.9484, 0.8269, 0.737], ["O", 0.2703, 0.7747, 0.545], ["O", 0.2808, 0.3338, 0.8764], ["B", 0.7298, 0.4968, 0.7686], ["B", 0.9896, 0.3368, 0.9196], ["O", 0.3328, 0.075, 0.6613], ["B", 0.1282, 0.1981, 0.953], ["B", 0.4029, 0.7681, 0.8777], ["B", 0.772, 0.8982, 0.4289], ["O", 0.1638, 0.3585, 0.7248], ["O", 0.6291, 0.632, 0.3985], ["O", 0.9372, 0.4399, 0.4618], ["B", 0.6101, 0.1595, 0.9499], ["O", 0.9066, 0.6799, 0.8222], ["O", 0.1205, 0.5471, 0.4675], ["O", 0.6609, 0.155, 0.481], ["B", 0.7081, 0.1171, 0.4486], ["O", 0.7774, 0.6752, 0.5654], ["B", 0.5983, 0.1558, 0.713], ["O", 0.7249, 0.0058, 0.8677], ["B", 0.8002, 0.4144, 0.9431], ["O", 0.7896, 0.068, 0.5848], ["B", 0.9152, 0.581, 0.8003], ["O", 0.5034, 0.5758, 0.9439], ["B", 0.0822, 0.3721, 0.6953], ["B", 0.0332, 0.6564, 0.5315], ["O", 0.5566, 0.2304, 0.7404], ["O", 0.9095, 0.3741, 0.401], ["B", 0.8223, 0.744, 0.8412], ["O", 0.2475, 0.5352, 0.8562], ["O", 0.0236, 0.5492, 0.7861], ["O", 0.7463, 0.9969, 0.4471], ["O", 0.1279, 0.615, 0.5518], ["O", 0.1298, 0.1017, 0.6806], ["O", 0.7193, 0.1421, 0.7093], ["B", 0.0785, 0.0719, 0.8575], ["O", 0.8781, 0.3829, 0.9158], ["B", 0.6189, 0.6949, 0.4315], ["O", 0.5326, 0.2653, 0.5202], ["B", 0.7335, 0.6006, 0.5909], ["O", 0.2649, 0.9763, 0.7819], ["O", 0.257, 0.3405, 0.4204], ["O", 0.9222, 0.1139, 0.6953], ["O", 0.4367, 0.7396, 0.5077], ["O", 0.0694, 0.0572, 0.563], ["O", 0.326, 0.5978, 0.575], ["O", 0.3331, 0.7299, 0.8491], ["B", 0.5588, 0.9233, 0.556], ["O", 0.6688, 0.2338, 0.5706], ["O", 0.5259, 0.7632, 0.8741], ["O", 0.34, 0.9648, 0.4532], ["O", 0.1135, 0.5911, 0.4027], ["B", 0.1598, 0.9912, 0.7979], ["B", 0.6824, 0.1117, 0.5709], ["B", 0.1475, 0.4842, 0.7249], ["B", 0.1921, 0.3082, 0.8999], ["O", 0.8613, 0.8464, 0.8582], ["O", 0.5789, 0.4213, 0.5606], ["O", 0.6663, 0.6017, 0.7614], ["O", 0.0796, 0.36, 0.8961], ["B", 0.806, 0.1262, 0.6834], ["B", 0.0717, 0.0767, 0.6], ["O", 0.2305, 0.4521, 0.614], ["O", 0.1241, 0.6115, 0.9802], ["O", 0.3385, 0.0332, 0.7245], ["B", 0.8784, 0.8655, 0.9482], ["O", 0.2188, 0.8, 0.4301], ["O", 0.2978, 0.5443, 0.4323], ["O", 0.8446, 0.9006, 0.9825], ["O", 0.5419, 0.6695, 0.4575], ["B", 0.0008, 0.8916, 0.7586], ["B", 0.9893, 0.317, 0.5621], ["O", 0.662, 0.6058, 0.9824], ["O", 0.6989, 0.391, 0.7516], ["O", 0.5183, 0.0492, 0.4248], ["O", 0.7011, 0.7918, 0.4297], ["B", 0.9089, 0.4708, 0.6001], ["O", 0.4495, 0.1151, 0.483], ["B", 0.4473, 0.3173, 0.8115], ["B", 0.3403, 0.4306, 0.4233], ["B", 0.2973, 0.4254, 0.8514], ["B", 0.2126, 0.082, 0.6536], ["B", 0.3967, 0.0696, 0.6932], ["O", 0.3699, 0.4061, 0.822], ["O", 0.1795, 0.0688, 0.6175], ["B", 0.3625, 0.8658, 0.9415], ["O", 0.0022, 0.7728, 0.5298], ["O", 0.3479, 0.8154, 0.9073], ["O", 0.9693, 0.7843, 0.9461], ["B", 0.2595, 0.6421, 0.8368], ["O", 0.5706, 0.1543, 0.8654], ["O", 0.6331, 0.8318, 0.5619], ["O", 0.5169, 0.0964, 0.692], ["B", 0.3853, 0.8068, 0.535], ["O", 0.1168, 0.1453, 0.3966], ["B", 0.4942, 0.1159, 0.8384], ["B", 0.5971, 0.7631, 0.8436], ["O", 0.9447, 0.8793, 0.4766], ["O", 0.4541, 0.8365, 0.965], ["B", 0.6552, 0.0907, 0.8846], ["B", 0.0084, 0.5192, 0.4808], ["O", 0.9692, 0.1022, 0.62], ["O", 0.0496, 0.9598, 0.7839], ["O", 0.8343, 0.3964, 0.9799], ["O", 0.5295, 0.2506, 0.9528], ["B", 0.1181, 0.4275, 0.6017], ["O", 0.693, 0.4641, 0.9339], ["O", 0.9724, 0.2287, 0.5364], ["B", 0.3601, 0.9867, 0.7579], ["B", 0.4381, 0.0426, 0.4532], ["O", 0.0132, 0.1072, 0.8822], ["B", 0.9507, 0.3515, 0.4371], ["O", 0.9681, 0.5717, 0.5114], ["B", 0.05, 0.15, 0.4274], ["B", 0.1367, 0.5942, 0.7809], ["O", 0.7402, 0.1971, 0.4225], ["O", 0.5925, 0.043, 0.5573], ["O", 0.6364, 0.1112, 0.985], ["O", 0.4292, 0.1979, 0.8191], ["O", 0.7954, 0.8306, 0.5192], ["B", 0.8452, 0.0978, 0.6166], ["O", 0.8237, 0.5032, 0.7916], ["O", 0.0112, 0.0321, 0.4365], ["O", 0.8537, 0.8808, 0.4], ["B", 0.3135, 0.8772, 0.4284], ["O", 0.1319, 0.1285, 0.9824], ["O", 0.4692, 0.9453, 0.7691], ["O", 0.1022, 0.3354, 0.5764], ["B", 0.549, 0.1771, 0.4951], ["O", 0.706, 0.7064, 0.8452], ["O", 0.0164, 0.2655, 0.951], ["O", 0.1913, 0.5659, 0.7487], ["O", 0.6477, 0.6844, 0.5129], ["O", 0.5442, 0.3564, 0.7922], ["B", 0.1755, 0.56, 0.435], ["O", 0.3784, 0.8625, 0.3956], ["O", 0.0252, 0.2882, 0.6756], ["O", 0.4484, 0.65, 0.7486], ["B", 0.7118, 0.7548, 0.5414], ["B", 0.5534, 0.626, 0.7543], ["O", 0.6712, 0.1149, 0.921], ["O", 0.1956, 0.664, 0.8059], ["B", 0.5452, 0.7006, 0.4956], ["B", 0.025, 0.1645, 0.6821], ["O", 0.8181, 0.9148, 0.9189], ["O", 0.4577, 0.4141, 0.4147], ["O", 0.0241, 0.0655, 0.4998], ["B", 0.5926, 0.305, 0.5505], ["O", 0.4412, 0.4616, 0.6083], ["B", 0.9092, 0.8243, 0.5104], ["O", 0.0206, 0.4868, 0.6154], ["O", 0.5644, 0.815, 0.8109], ["B", 0.804, 0.9221, 0.8823], ["B", 0.0212, 0.1169, 0.5342], ["O", 0.2135, 0.227, 0.928], ["B", 0.2399, 0.6638, 0.5575], ["O", 0.0711, 0.4975, 0.6948]]}, "definitions": "The barrier for holes is the channel's valence edge less the insulator's, and that for electrons is the insulator's conduction edge less the channel's. By our own rule, the glass's valence edge passes over one filled level for every 20 anions, which in oxides usually puts it 0.2 to 0.7 eV under the highest, and with nitrogen can put it further. Its conduction edge passes over up to as many empty levels that are spread over fewer than ten atoms.", "run_times": ["r²SCAN and HSE06 on the channel's crystal in our DFT code (8 atoms): 49 s on 16 vCPUs (AMD EPYC).", "melt, quench and vibrations of the glass with PET-MAD, 6 runs (130 atoms): 1,594 to 1,760 s each on 4 vCPUs (Intel Xeon).", "r²SCAN relaxation of the glass in our DFT code, 6 runs (130 atoms): 505 to 1,236 s each on 16 vCPUs (AMD EPYC, Intel Xeon).", "levels of the glass in our DFT code, once with HSE06 and twice with dielectric-dependent PBE0, 6 runs (130 atoms): 222 to 370 s each on 16 vCPUs (AMD EPYC, Intel Xeon).", "melt and quench of the insulator on the channel with PET-MAD, 10 runs (260 atoms): 599 to 1,691 s each on 16 vCPUs (AMD EPYC, Intel Xeon).", "r²SCAN relaxation of the stack in our DFT code, 10 runs (260 atoms): 242 to 587 s each on 16 vCPUs (AMD EPYC, Intel Xeon)."]}